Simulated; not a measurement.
{"formula": "CsAuAsS3", "space_group": "C2/m", "property": "Bader charges", "method": {"name": "r²SCAN+rVV10, with Bader's analysis of the density", "program": "our DFT code", "known_error": "In our tests on over 100 crystals, our DFT code's and VASP's mean charges of an element differed by 0.01 e in the median, and by about 0.3 e at most, in perchlorates, where our DFT code's match a calculation with all the electrons."}, "notes": ["Sites are numbered by element in the order of the structure's list, and are given only where an element's atoms differ by 0.05 e or more.", "A Bader charge is not an oxidation state: in a salt it's usually smaller, and in an alloy it also counts how the atoms share the space.", "Our own script averages the atoms' charges, and gives any maximum of the density on a bond between two like atoms of a non-metal or metalloid to those atoms.", "The values leave out spin–orbit coupling.", "The remaining notes are on the crystal's structure and ground state.", "The gap in r²SCAN+rVV10 is typically 20 to 30% too narrow, by our tests."], "values": {"mean_charges_e": {"Cs": 0.83, "Au": 0.11, "As": 0.91, "S": -0.62}, "charges_of_unlike_sites_e": {"S1": -0.71, "S2": -0.57}, "mean_basin_volumes_Å3": {"Cs": 35.9, "Au": 28.9, "As": 15.5, "S": 29.6}}, "structure": {"cell": {"a": 12.618, "b": 7.18, "c": 8.16, "beta": 113.89}, "sites": [["Cs", "4i", 0.2076, 0, 0.7303], ["Au", "4g", 0, 0.237, 0], ["As", "4i", 0.4665, 0, 0.3343], ["S", "4i", 0.2846, 0, 0.2069], ["S", "8j", 0.0547, 0.2449, 0.3041]], "relaxed_in": "r²SCAN+rVV10", "starting_structure": "a calculated one from the Alexandria database"}, "ground_state": {"method": "r²SCAN+rVV10", "program": "our DFT code", "energy_above_hull_meV_per_atom": 13, "magnetic_order": "none"}, "run_times": {"this_property": ["Our DFT code, r²SCAN+rVV10 single point with Bader charges (12 atoms, 120 k-points): 9 s on 16 vCPUs (Intel Xeon)."]}}